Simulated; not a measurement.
{"formula": "TmAl3(BO3)4", "space_group": "R32", "property": "large polarons", "method": {"name": "r²SCAN, by Fröhlich's model and Feynman's solution of it, from the band masses, the Born charges and the vibrations at Γ", "program": "our DFT code", "known_error": "In our tests on six simple semiconductors and halides, the electrons' coupling lay within 20% of the value that follows from measurements in five (listed by Devreese, arXiv:cond-mat/0004497) and was half of it in CuCl (whose measured phonon we took from memory), and holes, edges of d or f bands and compounds of Pb, Bi or Po weren't tested; none of those tests used our PAW files with 4f in the core."}, "notes": ["With 4f held in the core, the band edges are those of the other electrons, and the real crystal may have a 4f level between them.", "Masses are in electron masses, at the polar phonons' energy from each band edge, and α is the Fröhlich coupling. The model leaves out short-range forces, which can trap a carrier whatever its α.", "Here k is in the reciprocal vectors of the cell that is given.", "The remaining notes are on the crystal's structure and ground state.", "Tm is calculated as trivalent, with its 4f electrons held in the core, so their moment and levels are left out. Its PAW file is pslibrary's, regenerated with an added f projector that was set by agreement with VASP.", "Tm's empty 4f level may really lie below the conduction band, and narrow the gap.", "The gap in r²SCAN is usually too narrow, unless a real 4f level lies inside it."], "caution": "Some of these results are doubtful; see the notes after them.", "values": {"electron_frohlich_coupling": 5.43, "electron_polaron_binding_meV": 427, "electron_polaron_mass_m_e": null, "hole_frohlich_coupling": null, "hole_polaron_binding_meV": null, "hole_polaron_mass_m_e": null, "mean_longitudinal_polar_phonon_meV": 71}, "structure": {"cell": {"a": 9.261, "c": 7.19}, "sites": [["Tm", "3a", 0, 0, 0], ["Al", "9d", 0.4445, 0, 0], ["B", "3b", 0, 0, 0.5], ["B", "9e", 0.5562, 0, 0.5], ["O", "9e", 0.1488, 0, 0.5], ["O", "9e", 0.408, 0, 0.5], ["O", "18f", 0.0327, 0.8173, 0.186]], "relaxed_in": "r²SCAN", "starting_structure": "a measured one from the Crystallography Open Database"}, "ground_state": {"method": "r²SCAN", "program": "our DFT code", "energy_above_hull_meV_per_atom": 0, "magnetic_order_without_4f_moments": "none"}, "notes_on_the_results": {"notes": ["ε∞ is 3.07 and ε₀ is 9.88, and 1/ε∞ − 1/ε₀, as a mean over directions, is 0.225. The longitudinal polar modes that screen most lie between 14 and 180 meV. One mean stands for them only roughly.", "Electrons, at a point near k = (0, 0.03, 0.57): the conductivity mass is 2.2, and α uses ⟨√m⟩² = 2.6. Summed over the polar modes, α is 5.43, and with a mean phonon of 72 meV the length √(ħ/2mω) is 4.5 Å. The polaron is bound by 427 meV, and its mass is 30. With the band's anisotropy, the coupling is taken to add to the polaron's mass as α = 6.89 would in a round band. By direction and band, the masses run from about 1.1 to 5.2 or more, so one mass stands for them only roughly. The polaron's mass counts as no value, since at so strong a coupling it rises steeply with any error in α, and the carrier may trap itself.", "Holes, at the zone-boundary point k = (0.5, 0.5, 0): the conductivity mass is 15, and α uses ⟨√m⟩² = 16. Summed over the polar modes, α is 13.87, and with a mean phonon of 70 meV the length √(ħ/2mω) is 1.8 Å. The polaron is bound by 1630 meV, and its mass is 11000. By direction and band, the masses run from about 10 to 39 or more, so one mass stands for them only roughly. The polaron's binding and mass are unsure, since so strongly coupled a carrier may well trap itself and hop, which a large polaron's model doesn't describe. None of these numbers for the holes counts as a value, since in r²SCAN another valley at the zone-boundary point k = (0, 1, 0.5), or a flat stretch of the band, lies within 0.05 eV of their edge, and the model leaves that out."]}, "run_times": {"this_property": ["Our DFT code, r²SCAN DFPT Γ-point phonons, permittivity and Born charges with their ground state (20 atoms, 4×4×4 k-mesh): 4.9 min on 16 vCPUs (Intel Xeon).", "Our DFT code, r²SCAN single point with band energies, 2 runs (20 atoms, 4×4×4 k-mesh): 11 s (bands at 105 k-points) and 21 s (bands at 204 k-points) on 16 vCPUs (Intel Xeon).", "Our DFT code, r²SCAN single point with band energies, 4 runs (20 atoms, 4×4×4 k-mesh): from 14 s (bands at 6 k-points) to 21 s (bands at 27 k-points) on 4 vCPUs (Intel Xeon), summing to 67 s.", "Together these used 91 vCPU-minutes."]}}